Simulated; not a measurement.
{"formula": "K2RuCl6", "space_group": "C2/m", "property": "band gap", "method": {"name": "HSE06, without phonons or spin–orbit coupling", "program": "dft", "known_error": "In our one test on a magnet of a 4d or 5d metal HSE06's gap was about 2 eV wider than the measured one, and in 44 magnetic insulators of 3d metals it missed by 0.7 eV on average."}, "notes": ["Whether the gap is direct is judged in the zone of the magnetic cell, which is twice as large as the crystal's primitive cell and folds its bands.", "The remaining notes are on the crystal's structure and ground state.", "r²SCAN+rVV10 can choose the wrong magnetic order, or give one to a crystal that really has none."], "caution": "The crystal's structure or ground state is in some doubt; see the notes after the results.", "structure": {"cell": {"a": 11.552, "b": 6.974, "c": 11.492, "beta": 104.25}, "sites": [["K", "4i", 0.1192, 0, 0.3707], ["K", "4i", 0.3785, 0, 0.1277], ["Ru", "4i", 0.2512, 0, 0.7492], ["Cl", "4i", 0.1099, 0, 0.8598], ["Cl", "4i", 0.3929, 0, 0.6398], ["Cl", "8j", 0.1411, 0.2623, 0.1239], ["Cl", "8j", 0.1429, 0.2375, 0.623]], "relaxed_in": "r²SCAN+rVV10", "starting_structure": "a calculated one from the Materials Project"}, "values": {"band_gap_eV": 1.79, "gap_type": "direct", "least_direct_gap_eV": 1.79}, "ground_state": {"method": "r²SCAN+rVV10", "program": "dft", "energy_above_hull_meV_per_atom": 0, "band_gap_eV": 0.38, "magnetic_order": "antiferromagnetic"}, "notes_on_the_results": {"notes": ["The remaining notes are on the crystal's structure and ground state.", "The crystal's relaxation began in space group Fm-3m with 9 atoms in the primitive cell, and didn't keep that symmetry.", "The ground state leaves out spin–orbit coupling, which is strong on Ru, and can change or remove the moments, and with them the order and any gap."]}, "run_times": {"this_property": ["HSE06 single point with band energies (36 atoms, 9 k-points, bands at 7 k-points, spin-polarised): 1.7 min on 32 vCPUs (AMD EPYC)."]}}